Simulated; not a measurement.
{"formula": "Au2Sb3", "space_group": "R-3m", "property": "orbital make-up of the electronic states", "method": {"name": "r²SCAN+rVV10, with Löwdin's projections of the states", "program": "our DFT code", "known_error": "In our tests on 61 crystals, our DFT code and VASP agreed within 0.05 eV on a centre and 1 point on a share nine times in ten, but another choice of orbitals often changes a share by 10 to 60% of itself, and typically moves a centre by 0.1 eV, or by 0.3 for an early metal's d and 0.7 for a metal's p."}, "notes": ["Our DFT code projects the states on free atoms' orbitals, made orthogonal by Löwdin's method, and our own script averages over energy, so counts and shares are approximate.", "A shell's centre is the mean energy of the middle 80% of its filled states, over all its element's atoms, and its marks are the means around their 10% and 90% points. Its count includes its share of the bonds, so a formally empty shell has one too.", "Energies are from the Fermi level, and states are counted down to −12 eV, or −17 for Sb 5s and Sb 5p. A shell may have gaps between its marks, so its centre is a mean and needn't be a level. Weight in a distant band can pull a mark far out, and the centre too.", "Densities of states are of both spins, and are converged to about 5%, except beside narrow peaks and in dips. Those at the Fermi level are averaged over about 0.1 eV, so beside a steep edge they take in its tail.", "The rest of the states lies in shells that aren't named, such as most elements' outer s, or in no orbital, as between the atoms. Most metals' empty p shells aren't projected on, so their neighbours' counts and shares take in part of that weight.", "These states are calculated without spin–orbit coupling, which would split Au 5d and Sb 5p."], "values": {"filled_shells": {"Au 5d": {"electrons_per_atom": 9.6, "centre_eV": -5.09, "lower_mark_eV": -6.3, "upper_mark_eV": -3.5}, "Sb 5s": {"electrons_per_atom": 1.8, "centre_eV": -9.22, "lower_mark_eV": -11.5, "upper_mark_eV": -3.2}, "Sb 5p": {"electrons_per_atom": 3.3, "centre_eV": -3.31, "lower_mark_eV": -7.3, "upper_mark_eV": -0.6}}, "states_at_the_fermi_level_per_eV_per_atom": 0.5, "mean_states_per_eV_per_atom_in_ranges_from_the_fermi_level": {"−1.5 to 0 eV": 0.48, "−0.3 to 0 eV": 0.49, "0 to 0.3 eV": 0.47, "0 to 1.5 eV": 0.43}, "shares_at_the_fermi_level_percent": {"Sb 5p": 74, "Au 5d": 9, "Sb 5s": 6, "the rest": 10}, "states_at_the_fermi_level_per_eV_per_atom_of_its_element": {"Au 5d": 0.12, "Sb 5s": 0.052, "Sb 5p": 0.61}}, "structure": {"cell": {"a": 4.105, "c": 49.197}, "sites": [["Au", "6c", 0, 0, 0.0512], ["Au", "6c", 0, 0, 0.1519], ["Sb", "6c", 0, 0, 0.2524], ["Sb", "6c", 0, 0, 0.3546], ["Sb", "6c", 0, 0, 0.4572]], "relaxed_in": "r²SCAN+rVV10", "starting_structure": "a calculated one, made by putting other elements into a structure from the Materials Project or the Crystallography Open Database and relaxing it with the learned potential PET-OMat"}, "ground_state": {"method": "r²SCAN+rVV10", "program": "our DFT code", "energy_above_hull_meV_per_atom": 35, "magnetic_order": "none"}, "notes_on_the_results": {"notes": ["Within 1.5 eV of the Fermi level the density of states, per eV and atom and averaged over about 0.1 eV, is highest (0.51) at −1.00 eV. Within 1.5 eV of the Fermi level it is lowest (0.36) at +0.75 eV."]}, "run_times": {"this_property": ["Our DFT code, r²SCAN+rVV10 single point with density of states (10 atoms, 10×10×10 k-mesh, 19×19×19 k-mesh for the density of states): 2.5 min on 16 vCPUs (Intel Xeon)."]}}